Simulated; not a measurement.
{"property": "adsorption energy", "adsorbate": "Br", "adsorbate_name": "bromine atom", "adsorbate_formula": "Br", "surface": "bare CoSi₂(111), ending in a Si–Co–Si trilayer", "series": ["Adsorption of single atoms on bare CoSi₂(111), ending in a Si–Co–Si trilayer, changing the element", "Adsorption of Br on bare silicides and aluminides, changing the compound"], "definition": "The energy of the slab with one adsorbate, less those of the relaxed clean slab and the free adsorbate, so that a negative one means binding. It has no zero-point, thermal or spin–orbit term.", "method": "Plane-wave PAW DFT, with a dipole correction and Gaussian smearing of 0.2 eV, extrapolated to none. r²SCAN+rVV10 relaxed the slabs at a cutoff of 570 eV with a shifted 3×3 mesh. rev-vdW-DF2, vdW-DF2 and RPBE each relaxed the lowest structure and its references again, with no search of its own (so a looser form may be lower in it) and with the slab scaled to its own lattice, at 510 eV (570 for vdW-DF2). The free adsorbate is in a box, at Γ with 0.01 eV of smearing. The DFT code's cutoffs are the middle of a smooth edge, and its single points have its search for lower electronic states. The slab's runs have no spin, and that with the adsorbate was tested for a magnetic state.", "slab": "The slab was cut from the bulk crystal, with 3 Si–Co–Si trilayers. The lowest is held at the bulk's places. Its cell has 54 Si and 27 Co, and one adsorbate on one side, which is 0.91 per nm².", "search": "The learned potential PET-MAD with D3 and another learned potential proposed poses from 128 starts and 8 further moves. DFT took a few steps in 8 trials, and went on to relax 3. The search didn't look for reactions with the surface or for sites beneath it, which may lie lower. Starts were put in contact, so a barrier may lie between the gas and a structure here.", "known_errors": "This sort of face wasn't checked against measurements. On others r²SCAN+rVV10 mostly bound small adsorbates too strongly, with mean errors of 23% for atoms, radicals and CO on bare metals, 31% for other molecules there and 41% on bare conducting compounds. Against the RPA on its own structures, on Cu, Ru, Mo and TiN, r²SCAN+rVV10 bound molecules more strongly by 0.42 eV on average (44%, in 38 cases), and atoms and radicals by 0.45 eV (12%, in 17). rev-vdW-DF2 did so by 21% and 13%. In 70 random cases, two searches that were at least as thorough as this one differed by over 0.05 eV in five (by up to 1.2 eV, or about 50%), and in a sixth only one of them found a minimum with the molecule whole. So a lower structure is missed in a few per cent or more. In 25 cases, 1.3 to 2 times the area moved the energy by 0.02 eV on average (1%), and 0.19 at most. On ten metallic faces two more held layers moved CO's and O's energies by 0.06 eV on average (2%), and by 0.13 at most.", "adsorption_energy_eV": {"r²SCAN+rVV10": -3.06, "rev-vdW-DF2": -2.9, "vdW-DF2": -2.35, "RPBE": -2.43}, "the_same_from_half_of_Br2_eV": {"r²SCAN+rVV10": -1.9, "rev-vdW-DF2": -1.66, "vdW-DF2": -1.29, "RPBE": -1.31}, "in_r²SCAN+rVV10": {"geometry": {"about": "A bond here is a distance within 0.4 Å of the sum of two covalent radii, or 0.3 Å with H.", "binding": "It is bonded to 1 Co and 1 Si of the surface.", "bonds_to_the_surface": {"adsorbate Br to surface Si": {"ang": [2.35], "bond_index_ICOBI": [0.66]}, "adsorbate Br to surface Co": {"ang": [2.51], "bond_index_ICOBI": [0.22]}}, "height_of_its_lowest_Br_over_the_outermost_Si_ang": 1.86, "largest_move_in_the_slab_but_for_H_ang": {"Co": 0.17}, "shortest_distance_to_its_periodic_images_ang": 11.26}, "parts_of_the_energy_eV": {"straining_the_slab": 0.17, "joining_the_two_in_those_shapes": -3.23}, "rVV10's_term_within_the_whole_eV": -0.19, "bader_charges_e": {"net_on_the_adsorbate's_atoms": -0.54, "at_its_closest_bonds_before_and_after": {"surface Si": [0.41, 0.78], "surface Co": [-1.02, -0.73]}}, "work_function_clean_and_covered_eV": [5.33, 5.17], "d_band_centre_of_the_clean_site_from_the_fermi_level_eV": {"Co": -1.28}, "moments_muB": {"free_adsorbate": 1.0, "clean_slab": 0.0, "slab_with_the_adsorbate": 0.0, "of_which_on_the_adsorbate_by_hirshfeld": 0.0}, "vibrations": {"about": "Harmonic and unscaled. The slab is fixed but for atoms bonded to the adsorbate (unless 6.5 or more times as heavy as their partner), so some modes are partly the slab's. The zero-point change is with all of it fixed. The adsorbed list has only modes with over 12% of their kinetic energy on the adsorbate. Modes against the surface are rough, and those under 100 cm⁻¹ aren't listed.", "rougher_modes_mostly_of_the_slab's_atom_that_also_stretch_the_bond": [{"per_cm": 397, "largest_share_of_one_Br–Si_bond's_stretching": 0.8, "share_of_kinetic_energy_on_the_adsorbate": 0.06}, {"per_cm": 214, "largest_share_of_one_Br–Co_bond's_stretching": 0.39, "share_of_kinetic_energy_on_the_adsorbate": 0.12}, {"per_cm": 191, "largest_share_of_one_Br–Co_bond's_stretching": 0.41, "share_of_kinetic_energy_on_the_adsorbate": 0.07}], "change_of_zero_point_energy_on_adsorption_eV": 0.02}, "other_relaxed_structures": [{"binding": "It is bonded to 1 Si of the surface. Within the slab 3 Co–Si bonds opened and 4 Co–Si bonds formed.", "closest_bonds": ["adsorbate Br to surface Si, 2.40 Å"], "energy_from_the_same_zero_eV": -3.03}], "structure": {"about": "In Å, from the slab's nearest atom, with z along the outward normal.", "cell_ang": [[11.259, 0.0, 0.0], [-5.629, 9.75, 0.0], [0.0, 0.0, 25.0]], "adsorbate": ["Br -1.18 0.68 1.91"], "nearest_atoms_of_the_slab": ["Si 0.00 0.00 0.00", "Co -1.98 1.15 -0.42", "Si -3.93 0.01 0.06", "Si -1.97 3.40 0.06", "Si -1.96 -1.02 -1.35", "Si -0.09 2.21 -1.35", "Co -0.07 -2.12 -0.66", "Co 1.81 1.12 -0.66", "Si -1.95 -3.21 0.04", "Si 1.81 3.29 0.04"]}}, "as_the_other_functionals_relaxed_it": {"rev-vdW-DF2": {"lattice_longer_by_percent": 0.8, "bond_from_its_Br_to_Co_ang": 2.53}, "vdW-DF2": {"lattice_longer_by_percent": 3.1, "bond_from_its_Br_to_Si_ang": 2.46}, "RPBE": {"lattice_longer_by_percent": 1.6, "bond_from_its_Br_to_Si_ang": 2.4}}, "orbital_levels_from_the_vacuum_eV": {"about": "An empty level within 1.2 eV of the vacuum is left out.", "r²SCAN+rVV10": {"free_adsorbate": {"highest_filled": -7.73, "lowest_empty": -6.78}}}, "runs_below": "They are those on the slab with its adsorbate, and any that ran out of memory. The references' had like inputs, and are left out with their warnings. The first steps were stopped after six on purpose, which the DFT code can call a failure.", "run_times": ["relaxations with a learned potential, and not DFT (82 atoms): 6 s on one shared H100.", "search for poses with the learned potential PET-MAD-S 1.6.0 and D3 (82 atoms): 394 s on 16 vCPUs (AMD EPYC).", "r²SCAN+rVV10 first steps from several poses in the DFT code, 2 runs (82 atoms): 997 to 1,211 s each on 8 vCPUs (AMD EPYC, Intel Xeon).", "r²SCAN+rVV10 forces at displaced structures, for vibrations, in the DFT code (82 atoms): 1,440 s on 8 vCPUs (AMD EPYC).", "r²SCAN+rVV10 single point (82 atoms): 2,000 s on 16 vCPUs (Intel Xeon).", "r²SCAN+rVV10 single point (82 atoms): 412 s on 8 vCPUs (Intel Xeon).", "rev-vdW-DF2 relaxation (82 atoms): 156 s on 8 vCPUs (AMD EPYC).", "rev-vdW-DF2 single point (82 atoms): 85 s on 8 vCPUs (Intel Xeon).", "vdW-DF2 relaxation (82 atoms): 401 s on 8 vCPUs (Intel Xeon).", "vdW-DF2 single point (82 atoms): 80 s on 8 vCPUs (AMD EPYC).", "RPBE relaxation (82 atoms): 119 s on 8 vCPUs (Intel Xeon).", "RPBE single point (82 atoms): 64 s on 8 vCPUs (AMD EPYC)."]}